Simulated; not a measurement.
{"formula": "MnSn5Se6", "space_group": "C2/m", "property": "altermagnetism and spin splitting", "method": {"name": "r²SCAN+rVV10", "program": "dft", "known_error": "Its classing of a given order agreed with a second analysis for all 137 antiferromagnets in our tests, so it is as sure as the calculated order and structure."}, "notes": ["The values leave out spin–orbit coupling.", "The remaining notes are on the crystal's structure and ground state.", "r²SCAN+rVV10 can choose the wrong magnetic order, or give one to a crystal that really has none."], "caution": "The crystal's structure or ground state is in some doubt; see the notes after the results.", "values": {"is_altermagnet": false, "largest_spin_moment_within_a_sphere_μB": 4.42}, "structure": {"cell": {"a": 7.26, "b": 12.461, "c": 7.258, "beta": 109.3}, "sites": [["Mn", "2a", 0, 0, 0], ["Sn", "2d", 0, 0.5, 0.5], ["Sn", "4g", 0, 0.3294, 0], ["Sn", "4h", 0, 0.1628, 0.5], ["Se", "4i", 0.2331, 0, 0.7523], ["Se", "8j", 0.2316, 0.1549, 0.2314]], "relaxed_in": "r²SCAN+rVV10", "starting_structure": "a calculated one from the Alexandria database"}, "ground_state": {"method": "r²SCAN+rVV10", "program": "dft", "energy_above_hull_meV_per_atom": 61, "magnetic_order": "antiferromagnetic"}, "notes_on_the_results": {"notes": ["In the calculated order, spins are parallel out to 7.21 Å, and opposed in half of the Mn–Mn pairs at 7.26 Å and in all at 8.40 Å. The real crystal's pattern can be another.", "It isn't an altermagnet, since a translation takes one spin's atoms to the other's, which makes the two spins' bands the same at every k-point. None of the orders that were searched is one.", "The remaining notes are on the crystal's structure and ground state.", "Calculated moments can open a gap as narrow as this crystal's in one that is really a metal, as r²SCAN's do in TaSe₂, though a real gap may also be wider."]}}